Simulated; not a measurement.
{"formula": "BaSrSb4", "space_group": "Pm", "property": "orbital make-up of the electronic states", "method": {"name": "r²SCAN+rVV10, with Löwdin's projections of the states", "program": "our DFT code", "known_error": "In our tests on 61 crystals, our DFT code and VASP agreed within 0.05 eV on a centre and 1 point on a share nine times in ten, but another choice of orbitals often changes a share by 10 to 60% of itself, and typically moves a centre by 0.1 eV, or by 0.3 for an early metal's d and 0.7 for a metal's p."}, "notes": ["Our DFT code projects the states on free atoms' orbitals, made orthogonal by Löwdin's method, and our own script averages over energy, so counts and shares are approximate.", "A shell's centre is the mean energy of the middle 80% of its filled states, over all its element's atoms, and its marks are the means around their 10% and 90% points. Its count includes its share of the bonds, so a formally empty shell has one too.", "Energies are from the Fermi level, and states are counted down to −17 eV. A shell may have gaps between its marks, so its centre is a mean and needn't be a level. Weight in a distant band can pull a mark far out, and the centre too.", "Densities of states are of both spins, and are converged to about 5%, except beside narrow peaks and in dips. Those at the Fermi level are averaged over about 0.1 eV, so beside a steep edge they take in its tail.", "The rest of the states lies in shells that aren't named, such as most elements' outer s, or in no orbital, as between the atoms. Most metals' empty p shells aren't projected on, so their neighbours' counts and shares take in part of that weight.", "The empty d shells of Ba and Sr are projected on for the shares, and not for the counts.", "The d shells of Ba and Sr are wide enough to take in part of the neighbours' states, so their weight at the Fermi level can be too high.", "These states are calculated without spin–orbit coupling, which would split Ba 5p and Sb 5p."], "caution": "The crystal's structure or ground state is in some doubt; see the notes after the results.", "structure": {"cell": {"a": 5.012, "b": 4.352, "c": 9.418, "beta": 101.32}, "sites": [["Ba", "1a", 0, 0, 0], ["Sr", "1b", 0.183, 0.5, 0.4295], ["Sb", "1a", 0.4063, 0, 0.726], ["Sb", "1a", 0.6508, 0, 0.3387], ["Sb", "1b", 0.5478, 0.5, 0.1279], ["Sb", "1b", 0.7682, 0.5, 0.6864]], "relaxed_in": "r²SCAN+rVV10", "starting_structure": "a calculated one from the Open Quantum Materials Database"}, "values": {"filled_shells": {"Ba 5p": {"electrons_per_atom": 6.0, "centre_eV": -14.08, "lower_mark_eV": -14.2, "upper_mark_eV": -13.5}, "Sb 5s": {"electrons_per_atom": 1.8, "centre_eV": -9.49, "lower_mark_eV": -11.4, "upper_mark_eV": -5.8}, "Sb 5p": {"electrons_per_atom": 3.8, "centre_eV": -2.83, "lower_mark_eV": -6.1, "upper_mark_eV": -1.1}}, "states_at_the_fermi_level_per_eV_per_atom": 0.06, "mean_states_per_eV_per_atom_in_ranges_from_the_fermi_level": {"−1.5 to 0 eV": 0.33, "−0.3 to 0 eV": 0.073, "0 to 0.3 eV": 0.19, "0 to 1.5 eV": 0.57}, "shares_at_the_fermi_level_percent": {"Sb 5p": 70, "Ba 5d": 10, "Sb 5s": 7, "Sr 4d": 7, "the rest": 6}, "states_at_the_fermi_level_per_eV_per_atom_of_its_element": {"Ba 5d": 0.035, "Sr 4d": 0.024, "Sb 5s": 0.006, "Sb 5p": 0.064}}, "ground_state": {"method": "r²SCAN+rVV10", "program": "our DFT code", "energy_above_hull_meV_per_atom": 3, "magnetic_order": "none"}, "notes_on_the_results": {"notes": ["Within 1.5 eV of the Fermi level the density of states, per eV and atom and averaged over about 0.1 eV, is highest (0.74) at +1.15 eV. Within 1.5 eV of the Fermi level it is lowest (0.041) at −0.05 eV.", "The remaining notes are on the crystal's structure and ground state.", "The ground state's bands, in r²SCAN+rVV10, touch or overlap only slightly, and that functional can close a real gap."]}, "run_times": {"this_property": ["Our DFT code, r²SCAN+rVV10 single point with density of states, 2 runs (6 atoms, 224 k-points, 1,470-point k-mesh for the density of states): 45 to 48 s each on 16 vCPUs (AMD EPYC).", "Of these, the runs added for the analysis of the shells (methods run: r²SCAN+rVV10) used 12 vCPU-minutes.", "Of these, the runs added for the analysis of the Fermi level (methods run: r²SCAN+rVV10) used 13 vCPU-minutes.", "A calculation may also rest on runs that weren't added for it."]}}